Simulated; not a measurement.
{"formula": "CuCrTiS4", "space_group": "Imma", "property": "band gap", "method": {"name": "HSE06, without phonons or spin–orbit coupling", "program": "dft", "known_error": "In our tests on 44 magnetic insulators of 3d metals, HSE06 missed the measured gap, mostly an edge of absorption, by 0.7 eV on average, and was usually too wide."}, "notes": ["Whether the gap is direct is judged in the zone of the magnetic cell, which is twice as large as the crystal's primitive cell and folds its bands.", "HSE06 can open a false gap in a magnetic chalcogenide, pnictide or intermetallic compound of V, Cr, Fe, Co or Ni that is really a metal, or make a real gap far too wide: in one of our tests three times the measured one.", "The remaining notes are on the crystal's structure and ground state.", "r²SCAN can give a metal moments that are too large, or that the real one lacks, and can choose the wrong order."], "caution": "The crystal's structure or ground state is in some doubt; see the notes after the results.", "structure": {"cell": {"a": 6.971, "b": 7.095, "c": 9.914}, "sites": [["Cu", "4e", 0, 0.25, 0.6249], ["Cr", "4a", 0, 0, 0], ["Ti", "4c", 0.25, 0.25, 0.25], ["S", "8h", 0, 0.0101, 0.2441], ["S", "8i", 0.2347, 0.25, 0.0054]], "relaxed_in": "r²SCAN", "starting_structure": "a calculated one from the Materials Project"}, "values": {"band_gap_eV": 0.27, "gap_type": "direct", "least_direct_gap_eV": 0.27}, "ground_state": {"method": "r²SCAN", "program": "dft", "energy_above_hull_meV_per_atom": 0, "band_gap_eV": 0.0, "magnetic_order": "antiferromagnetic"}, "notes_on_the_results": {"notes": ["The remaining notes are on the crystal's structure and ground state.", "The ground state's bands, in r²SCAN, touch or overlap only slightly, and that functional can close a real gap."]}, "run_times": {"this_property": ["HSE06 single point with band energies, 4 runs (28 atoms, 32 k-points, spin-polarised): from 79 s (bands at 1 k-point) to 1.7 min (bands at 4 k-points) on 32 vCPUs (AMD EPYC), summing to 6.1 min.", "PBEsol+U single point, 6 runs (28 atoms, 8 k-points, spin-polarised): 15 to 24 s each on 4 vCPUs (AMD EPYC), summing to 2.0 min.", "PBEsol+U search for the lowest filling of the orbitals (28 atoms, 8 k-points, spin-polarised, light settings): 28 s on 4 vCPUs (AMD EPYC).", "Together these used 3.4 vCPU-hours."]}}